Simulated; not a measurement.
{"step": "AlH2(N(CH3)2)* → AlH(N(CH3)2)* + H*", "face": "CoAl(110)", "about": "Part of a network of reactions for the thermal atomic layer deposition of CoAl on itself. The slab was cut from the crystal at rev-vdW-DF2's lattice (a = 2.839 Å), and is 6.2 Å thick, with its lowest 50% of atoms held and Al and Co outermost. It's the face that NiAl and RhAl have lowest in rev-vdW-DF2, and its surface energy is 5% above that of CoAl's own lowest, (210), at the middle of the film's range of chemical potentials. In rev-vdW-DF2's tests of this slab with Cl, CO and an adatom, a finer k-mesh than the energies' moved an energy of adsorption by up to 0.02 eV (0.8%), a wider cell (where the site was the same) by 0.006 eV (0.3%), and more held layers by 0.04 eV (1.9%), where the percentages are of those energies' mean size. The clean slab has no moment in rev-vdW-DF2, but r²SCAN+rVV10 has a magnetic state that is 41 meV an atom lower, which isn't used.", "method": "Plane-wave PAW DFT in our DFT code. rev-vdW-DF2 made the structures and vibrations, from starts that learned potentials proposed, and r²SCAN+rVV10, optB88-vdW and RPBE are single points on those structures. optB88-vdW is close kin to rev-vdW-DF2, so their agreement shows little, and RPBE has no dispersion, so it binds large fragments too weakly. A star marks what is adsorbed. Each fragment is alone in its cell on a clean face, where a film that grows is crowded and rough. Energies are electronic, with no zero-point energy unless they say so. The slab is Al32Co32, with its lowest 32 atoms held, in a cell of 0.91 nm² by 25 Å, with a dipole correction. Its k-mesh is 2×2 shifted for structures and 3×3 shifted for energies, which are extrapolated from a Gaussian smearing of 0.2 eV. Each energy had a search for lower electronic states. rev-vdW-DF2's also tested for a magnet, and the other methods have spin only where it found one. Wavenumbers are with the slab held still, so by the reduced mass the stretch of a bond to one of its atoms is too low, by up to about half where that atom is much the lighter. Reactants and products are each at their lowest found, and apart, from runs that aren't among those timed here. Free molecules and solids were relaxed in rev-vdW-DF2 too, in cells and meshes of their own, and each method has one cutoff for them and the slab. Atoms count as bonded within 1.22 times the sum of their covalent radii plus 0.1 Å, and hollows of different stacking aren't told apart.", "search": "The learned potential PET-MAD began 18 scans and 40 guesses with the bonds half made, and refined the lowest, which it also tried at 24 other places. Another learned potential climbed from 32 copies of the lowest tops. DFT tried 1 of the lowest paths, and a lower one may exist. Moves between sites and conformers are taken to be faster than the step. One calculator jumped between all these structures, which is the likely cause of any warning on its trajectory's energy.", "known_errors": ["Against 15 barriers of small molecules on Ru, Rh, Ir and NiAl, derived from measurements (three are those of functionals that match molecular beams, one of them RPBE), the mean absolute error was 0.41 eV (46% of the mean size) in rev-vdW-DF2, 0.50 (55%) in r²SCAN+rVV10, 0.35 (39%) in optB88-vdW and 0.16 (18%) in RPBE. On average rev-vdW-DF2 put the 7 from the gas 0.56 eV (77%) too low, the 5 splittings on the surface 0.29 eV (31%) too low and the 3 recombinations 0.28 eV (22%) too high. In rev-vdW-DF2, 29 differences between them of over 0.2 eV (0.87 on average) were 58% off, and 86% had the right sign. So rev-vdW-DF2 missed our pass mark (0.2 eV and 25%, with differences under 50% off and 85% right in sign). RPBE met it. Trends between faces are barely tested. No measured case had a halogen, a precursor or a large ligand, or was on Mo or a silicide.", "In all 26 whole reactions that were checked against tabulated enthalpies (of metal halides, carbonyls and RuO₄), all four methods put the way from the gaseous precursor to the film too far uphill, by a mean 1.6 to 1.9 eV a molecule (47% to 57% of the mean size). Their spread doesn't show this error, and how it's shared among the steps is unknown.", "A random 162 steps were searched again on PET-MAD alone, about three times as hard and from another seed. In rev-vdW-DF2 its top was over 0.1 eV lower (about 14% of a typical barrier) in 24, and that much higher in 11. Only 10 of the lower ones were converged saddles that lead to the products, and those were at most 0.5 eV lower.", "As a test of the program alone, VASP made r²SCAN+rVV10 single points on the same structures for 1099 steps of smaller fragments without spin. Its barriers differed from our DFT code's by a mean 0.004 eV (0.6% of their mean size), and by at most 0.03."], "outcome": "The top is a saddle that was converged on DFT's forces, with a negative curvature along its mode. DFT relaxations from its two sides gave the structures before and after it. Those could stop at 0.05 eV/Å, so either may be a shelf and no true minimum.", "top_above_the_reactants_eV": {"rev-vdW-DF2": 0.01, "r²SCAN+rVV10": 0.02, "optB88-vdW": 0.02, "RPBE": 0.02, "range": "0.01 eV, of values near zero (0.01 eV without RPBE)"}, "top_above_the_free_molecule_eV": {"rev-vdW-DF2": -3.54, "r²SCAN+rVV10": -4.07, "optB88-vdW": -3.36, "RPBE": -2.85, "range": "1.22 eV, 35% of their mean size (0.71 eV without RPBE)", "signs": "agree"}, "reaction_energy_eV": {"rev-vdW-DF2": -0.16, "r²SCAN+rVV10": -0.15, "optB88-vdW": -0.15, "RPBE": -0.17, "range": "0.02 eV, 13% of their mean size (0.01 eV without RPBE)", "signs": "agree"}, "rates": {"about": "By transition-state theory, at kT/h over the highest in free energy of the top and the two sides, with no tunnelling, diffusion or count of equivalent paths. Where two fragments meet, a constant is per site, and is to be multiplied by both coverages. The adsorbate's atoms vibrate harmonically on a rigid slab, with imaginary modes and those under 50 cm⁻¹ raised to that, which understates the entropy of what is loosely bound.", "°C": [200, 300, 400], "forward": {"rev-vdW-DF2_zero_point_change_to_the_top_eV": -0.04, "rev-vdW-DF2_prefactor_over_the_top_at_300_°C_per_s": "9.2e+12", "log10_rate_constant_per_s": {"rev-vdW-DF2": [13.0, 13.1, 13.1], "r²SCAN+rVV10": [13.0, 13.1, 13.1], "optB88-vdW": [13.0, 13.1, 13.1], "RPBE": [13.0, 13.1, 13.1], "range": [0.0, 0.0, 0.0], "range_without_RPBE": [0.0, 0.0, 0.0]}}, "backward": {"rev-vdW-DF2_zero_point_change_to_the_top_eV": -0.03, "rev-vdW-DF2_prefactor_over_the_top_at_300_°C_per_s": "1.2e+13", "log10_rate_constant_per_s": {"rev-vdW-DF2": [11.3, 11.7, 12.0], "r²SCAN+rVV10": [11.4, 11.8, 12.0], "optB88-vdW": [11.4, 11.8, 12.0], "RPBE": [11.2, 11.6, 11.9], "range": [0.2, 0.2, 0.1], "range_without_RPBE": [0.1, 0.1, 0.0]}}, "from_the_gas": {"about": "Of an ideal gas that is trapped at every collision, and then either leaves or takes this step, on 15 sites a nm².", "collisions_per_site_and_s_at_10_Pa": [9400.0, 8600.0, 7900.0], "log10_chance_per_collision": {"rev-vdW-DF2": [0.0, 0.0, 0.0], "r²SCAN+rVV10": [0.0, 0.0, 0.0], "optB88-vdW": [0.0, 0.0, 0.0], "RPBE": [0.0, 0.0, 0.0], "range": [0.0, 0.0, 0.0], "range_without_RPBE": [0.0, 0.0, 0.0]}}}, "in_rev-vdW-DF2": {"apart": {"AlH2(N(CH3)2)*": "Al to 2 Al and 2 Co; H to 1 Co (×2)", "AlH(N(CH3)2)*": "Al to 2 Al and 2 Co; H to 1 Co", "H*": "H to 2 Co"}, "along_the_path": {"before": {"eV_against_the_top_on_the_structures_mesh": -0.01, "parting_Al1–H12_Å": 1.98, "bonded": "Al to 2 Al and 2 Co; H to 1 Co (×2)"}, "top": {"eV_against_the_top_on_the_structures_mesh": 0.0, "parting_Al1–H12_Å": 2.24, "bonded": "Al to 2 Al and 2 Co; H to 1 Co (×2)"}, "after": {"eV_against_the_top_on_the_structures_mesh": -0.14, "parting_Al1–H12_Å": 2.92, "bonded": "Al to 2 Al and 2 Co; H to 1 Co; H to 2 Co"}}, "at_the_top": {"bonds_to_the_slab_Å": {"Al1–Co(s)": [2.32, 2.35], "Al1–Al(s)": [2.78, 2.8], "H11–Co(s)": [1.54], "H12–Co(s)": [1.53]}, "own_bonds_Å": {"Al1–N6": 1.78, "C2–N6": 1.45, "N6–C7": 1.45, "Al1–H11": 1.95}, "bader_charge_e": 0.44, "bader_charges_e": {"Al1": 1.86, "C2": 0.35, "N6": -1.42, "C7": 0.35}, "work_function_eV": {"clean": 5.0, "with_it": 4.34}, "d_band_centre_of_the_bonded_atoms_when_clean_eV": -0.72, "largest_move_of_a_slab_atom_Å": 0.15, "wavenumbers_cm-1": "364i 28 48 61 141 162 179 185 212 226 254 288 290 388 649 671 983 1053 1076 1123 1153 1263 1398 1421 1422 1430 1448 1469 1754 1757 2873 2878 2904 2914 2995 2996", "structure_Å": "Al1 0.00 0.00 1.76; C2 -0.65 -0.90 4.39; H3 -1.38 -0.40 5.05; H4 -1.18 -1.65 3.79; H5 0.07 -1.44 5.04; N6 0.04 0.06 3.54; C7 0.76 1.07 4.30; H8 1.53 0.60 4.94; H9 0.08 1.64 4.95; H10 1.26 1.78 3.63; H11 -1.13 -1.56 1.42; H12 1.11 1.87 1.23; Al(s) -1.74 1.16 -0.09; Al(s) 1.67 -1.24 -0.09; Co(s) -0.86 -1.21 -0.06; Co(s) 0.81 1.14 -0.09"}}, "notes": ["No barrier was sought between the gas and its adsorbed state."], "run_times": ["a search for a fragment's poses with the learned potential PET-MAD (76 atoms): 495 s on 16 vCPUs (AMD EPYC).", "a search for a step's saddles with the learned potential PET-MAD (76 atoms): 764 s on 16 vCPUs (AMD EPYC).", "rev-vdW-DF2 search for a saddle and its ends in our DFT code, with the learned potential PET-MAD choosing the steps (76 atoms): 269 s on 16 vCPUs (AMD EPYC).", "rev-vdW-DF2 relaxation of a slab in our DFT code (64 atoms): 17 s on 16 vCPUs (AMD EPYC).", "rev-vdW-DF2 single point on a slab in our DFT code, with a search for lower electronic states, 3 runs (64 to 76 atoms): 11 to 490 s each on 16 vCPUs (AMD EPYC).", "r²SCAN+rVV10 single point on a slab in our DFT code, with a search for lower electronic states, 2 runs (64 to 76 atoms): 66 to 137 s each on 16 vCPUs (AMD EPYC).", "optB88-vdW single point on a slab in our DFT code, with a search for lower electronic states, 2 runs (64 to 76 atoms): 23 to 36 s each on 16 vCPUs (AMD EPYC).", "RPBE single point on a slab in our DFT code, with a search for lower electronic states, 2 runs (64 to 76 atoms): 18 to 27 s each on 16 vCPUs (AMD EPYC).", "searches for saddles and their ends with a learned potential, and not DFT (76 atoms): 17 s on one shared H100.", "rev-vdW-DF2 force constants of an adsorbate by finite differences in our DFT code, 2 runs (76 atoms): 411 to 423 s each on 16 vCPUs (AMD EPYC, Intel Xeon)."]}